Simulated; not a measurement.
{"formula": "FeClO2", "space_group": "P2/c", "property": "refractive index and optical absorption", "method": {"name": "r²SCAN+U by independent particles, moved to HSE06's gap, without excitons, local fields, phonons or spin–orbit coupling", "program": "dft", "known_error": "We have no test on magnets, and in our tests on 54 other crystals with direct gaps over 1.2 eV, it missed the refractive index measured below the gap by 3% on average."}, "notes": ["In a magnet one shift for all transitions is crude, and those within an ion's own shell, which colour many such crystals, are missing.", "The onsets share the error of HSE06's gap. In our tests on 44 magnetic insulators of 3d metals, HSE06 missed the measured gap, mostly an edge of absorption, by 0.7 eV on average, and was usually too wide.", "The remaining notes are on the crystal's structure and ground state.", "The crystal's structure is within 0.1 Å of space group C2/m.", "In our tests on oxides, the gap in r²SCAN with a U missed measured ones by 0.5 eV on average, and was about as often too wide as too narrow.", "r²SCAN+U can choose the wrong magnetic order, or give one to a crystal that really has none."], "values": {"refractive_index_at_long_wavelengths": 2.57, "electronic_permittivity": 6.59, "refractive_index_at_589_nm": 2.9, "refractive_index_at_589_nm_by_polarisation": {"nearly perpendicular to the ab plane": 2.38, "along b": 2.45, "at 8° from a": 3.69}, "birefringence_at_long_wavelengths": 1.019, "birefringence_at_589_nm": 1.307, "abbe_number": null, "onset_of_direct_absorption_at_1_per_μm_eV": 2.29, "onset_above_band_gap_eV": 0.42, "onset_of_direct_absorption_at_10_per_μm_eV": 2.56, "direct_absorption_at_589_nm_per_μm": 0, "efficiency_of_an_ideal_solar_cell_0.5_μm_thick_by_direct_absorption_percent": 13.6}, "structure": {"cell": {"a": 6.263, "b": 3.199, "c": 5.477, "beta": 114.18}, "sites": [["Fe", "2e", 0, 0.2456, 0.25], ["Cl", "2f", 0.5, 0.7487, 0.25], ["O", "4g", 0.1645, 0.2535, 0.6642]], "relaxed_in": "r²SCAN+U (U = 2.5 eV on Fe)", "starting_structure": "a calculated one from the Alexandria database"}, "ground_state": {"method": "r²SCAN+U", "program": "dft", "energy_above_hull_meV_per_atom": 222, "magnetic_order": "antiferromagnetic"}, "notes_on_the_results": {"notes": ["Every transition is moved up by 0.86 eV, which makes the least direct gap 2.17 eV, as in HSE06. The band gap in HSE06 is 1.87 eV, and without phonons nothing is absorbed between the two.", "The transition across r²SCAN+U's least direct gap is forbidden or nearly so: its Kane energy 2|p|²/m is under 0.01 eV. The first transition at that point whose mean Kane energy is 1 eV or more lies 3.03 eV higher.", "Some polarisation reaches 1 per μm at 2.23 eV, and at 2.33 eV all of them do, a spread of 0.10 eV. The first polarisation lies at 22° from c and the last at 41° from c, 63° apart.", "Up to 9 eV, the mean ε₂, smoothed by 0.1 eV, has peaks of 8.5 at 4.1 eV and 8.2 at 5.3 eV.", "The mean index rises by 0.3507 from 656 to 486 nm, for an Abbe number of 5.4, which doesn't count, since the crystal absorbs at or near those wavelengths.", "Sunlight (AM1.5G) offers 17.8 mA/cm² above the band gap of 1.87 eV, of which a film 500 nm thick on a mirror, with no reflection at its front, absorbs 9.5 by direct transitions. With only the radiative loss of a perfect absorber with that gap, a film's efficiency would be 13.6%.", "The remaining notes are on the crystal's structure and ground state.", "The crystal's relaxation began in space group R-3m with 4 atoms in the primitive cell, and didn't keep that symmetry."]}, "run_times": {"this_property": ["HSE06 single point with band energies (16 atoms, 32 k-points, bands at 3 k-points, spin-polarised): 17 s on 16 vCPUs (AMD EPYC).", "r²SCAN+U single point with independent-particle optics (16 atoms, 216 k-points, 135 bands, k·p interpolation between the k-points, spin-polarised): 37 s on 16 vCPUs (AMD EPYC).", "r²SCAN+U single point with independent-particle optics (16 atoms, 216 k-points, 1 k-point for the optics, 41 empty bands, spin-polarised): 32 s on 16 vCPUs (Intel Xeon).", "Together these used 23 vCPU-minutes."]}}